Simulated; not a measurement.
{"formula": "Na2RhO3", "space_group": "C2/m", "property": "magnetic ground state among collinear orders", "method": {"name": "r²SCAN", "program": "dft", "known_error": "On oxides and halides that come out as metals without a U in our tests, it told rightly whether a magnet has a net moment or is an antiferromagnet in 25 of 44, and gave moments to 32 of 38 that have no magnetic order. Its competing phases and elements may have used any of our builds. Put on one zero, their energies agreed within 0.13 meV per atom in nine of ten, but about one magnetic run in fifty ended in another state."}, "notes": ["The moments are spins alone, and a site's is that within a sphere whose radius is about 0.4 of its atom's shortest bond. That holds only a third to three quarters of a 4d or 5d ion's spin.", "A label such as O1 counts that element's sites, in the structure's order.", "Without a U, r²SCAN can turn an insulating oxide or halide with moments into a metal.", "r²SCAN can give a metal moments that are too large, or that the real one lacks, and can choose the wrong order."], "caution": "Some of these results are doubtful; see the notes after them.", "values": {"magnetic_order": "ferromagnetic", "kind_of_order_is_decided_in_this_method": false, "net_moment_μB_per_formula_unit": 1.0, "magnetisation_T": 0.18, "site_moments_μB": {"Rh": 0.49, "O1": 0.12, "O2": 0.13}, "spin_polarisation_at_fermi_level_percent": -100, "whole_band_gap_of_the_insulating_spin_eV": 2.02, "list_of_orders": [{"order": "parallel spins", "energy_meV_per_magnetic_atom": 0}, {"order": "spins opposed in none of the Rh–Rh pairs at 3.11 Å and all at 5.56 Å", "energy_meV_per_magnetic_atom": 0.0}, {"order": "spins opposed in 1/3 of the Rh–Rh pairs at 3.11 Å and 3/4 at 5.56 Å", "energy_meV_per_magnetic_atom": 37}, {"order": "spins opposed in 1/3 of the Rh–Rh pairs at 3.11 Å and all at 5.56 Å", "energy_meV_per_magnetic_atom": 39}]}, "structure": {"cell": {"a": 5.39, "b": 9.329, "c": 5.586, "beta": 109.2}, "sites": [["Na", "2a", 0, 0, 0], ["Na", "2d", 0, 0.5, 0.5], ["Na", "4g", 0, 0.3411, 0], ["Rh", "4h", 0, 0.167, 0.5], ["O", "4i", 0.2012, 0, 0.708], ["O", "8j", 0.2442, 0.1857, 0.2937]], "relaxed_in": "r²SCAN", "starting_structure": "a calculated one, made by putting other elements into a structure from the Materials Project or the Crystallography Open Database and relaxing it with the learned potential PET-OMat"}, "ground_state": {"method": "r²SCAN", "program": "dft", "energy_above_hull_meV_per_atom": 0}, "notes_on_the_results": {"notes": ["By their coarse meshes of k-points, the list's energies can be several meV off.", "The polarisation is averaged over about 0.1 eV, and is negative since it favours the minority spin.", "The magnetic order is undecided, since the lowest states are too close to rank with confidence. One of them has opposed spins and no net moment, and the values are for another.", "No state is clearly lower than this one, of those found from 14 collinear starts. The list's distances and energies, per Rh, are from rougher runs with fewer k-points, on the structure relaxed from parallel spins. With the full k-points, and relaxed only where that promised a gain, the best other state lies 0.1 meV per Rh lower. That is so slight that parallel spins are shown by convention. The list leaves out further states, from +39 up.", "It is a half-metal, with its gap in the majority spin.", "The ground state leaves out spin–orbit coupling, which is strong on Rh, and can change or remove the moments, and with them the order and any gap."]}}